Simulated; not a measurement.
{"formula": "Y2S3", "space_group": "Pnma", "property": "point defect", "of": {"defect": "Tm on Y's site", "site": ["Y", "4c", 0.0099, 0.25, 0.1869]}, "method": {"name": "r²SCAN supercell at one k-point, searched from several starting structures in PBEsol, corrected for its size, and set against HSE06's band edges, with the 4f electrons of Tm held in the core, as many as Tm³⁺ has", "program": "VASP 6.6.1, with our DFT code for the band edges and the permittivity, and pydefect 0.10.1 for the correction", "known_error": "This sort of defect wasn't checked systematically, but donors' levels deeper than 0.1 eV were 0.4 eV from measured ones on average, and anion vacancies' 0.6 eV; any level at which the 4f shell of Tm gains or loses an electron is missing, and so is any charge that needs one, and localised holes were up to 0.8 eV too deep; formation energies were 0.5 eV off for Schottky and Frenkel pairs, nearly all in halides, and a like calculation of neutral oxygen vacancies was 0.8 eV off."}, "notes": ["The 4f electrons of Tm are held in the core, so any band edge, level or trapping that they would bring is left out.", "The remaining notes are on the crystal's structure and ground state.", "A real form can lie above another if it is made at high pressure or temperature. DFT can also misrank two forms, as r²SCAN puts rutile above anatase, and hcp Co above bcc."], "caution": "Some of these results are doubtful; see the notes after them.", "values": {"host_band_gap_eV": 1.45, "stable_charges": [1, 0], "transition_levels": [{"charges": "+1/0", "above_valence_band_eV": 0.03, "below_conduction_band_eV": 1.42}], "formation_energy_with_fermi_level_at_valence_band_top_eV": {"+2": 0.45, "+1": 0.09, "0": 0.12}, "formation_energy_with_fermi_level_in_mid_gap_eV": 0.12, "growth_for_these_energies": {"favours_the_defect": "most", "chemical_potentials_from_elements_at_0_K_eV": {"Tm": -2.72, "Y": -2.68}, "in_equilibrium_with": ["solid Tm₂S₃ from the Materials Project"]}, "unpaired_electrons_outside_4f_shells": {"+1": 1, "0": 0}}, "structure": {"cell": {"a": 10.638, "b": 3.872, "c": 10.512}, "sites": [["Y", "4c", 0.0099, 0.25, 0.1869], ["Y", "4c", 0.1916, 0.25, 0.5046], ["S", "4c", 0.1188, 0.25, 0.9445], ["S", "4c", 0.273, 0.25, 0.1949], ["S", "4c", 0.4535, 0.25, 0.8729]], "relaxed_in": "r²SCAN", "starting_structure": "a calculated one from the Materials Project"}, "ground_state": {"method": "r²SCAN", "program": "our DFT code", "energy_above_hull_meV_per_atom": 17, "magnetic_order": "none"}, "notes_on_the_results": {"notes": ["Charges from +2 to −2 were calculated, in a supercell of 60 atoms whose images lie 10.5 Å apart. There, at one mean-value k-point, away from Γ, VASP relaxed 17 defect structures with PBEsol, and then, with r²SCAN, the best at each charge that the defect held. A relaxation stops, often at its first step in the second functional, once it is predicted to gain under 4 meV more in the first or 8 meV in the second, and that gain is counted. One that runs out of steps may have up to 50 meV left. The size correction (after Kumagai and Oba) uses a static permittivity of 16.5 to 18.2 by axis. Of two sites it is on the one that is lowest at a charge of 0, by 0.07 eV in PBEsol. Its other charges were started only there, and on another site its levels may differ.", "Aligned by the mean electrostatic potential, HSE06's valence-band top lies 0.37 eV below r²SCAN's, and its conduction-band bottom 0.08 eV above r²SCAN's, whose gap is 1.00 eV with the supercell's settings. Unless it is said below, a deep level stays put while those edges move, so its depth changes by that edge's shift.", "At the level (+1/0) the hole is localised on a pair of S that were 3.08 Å apart. Its energy is taken from the orbital that it empties, in the distorted cell with that orbital filled, since r²SCAN would spread it out, and moves with the valence-band top from r²SCAN to HSE06. In our tests holes that spread this far over their neighbours came out 0.2 to 0.3 eV too deep in a cell of the usual size.", "At a charge of 0, it has 7 S at 2.72 to 2.79 Å, where Y had 7 S at 2.74 to 2.81 Å. At a charge of +1 the defect has the localised hole. It is shared by two S, which close from 3.08 to 2.78 Å and hold 33% and 21% of its orbital.", "At a charge of +2 it or the atoms near it can rearrange, but the best such structure that was found misses being stable by 0.36 eV where it comes nearest: it has 7 S at 2.58 to 2.84 Å, where Y had 7 S at 2.74 to 2.81 Å, and lies 0.3 Å off the site, and two S have formed a bond of 2.14 Å.", "These further numbers aren't settled. The distortion that traps the hole costs 0.61 eV, so that its light would peak at 0.81 eV.", "At a charge of +1 the hole is no deeper than so loose a carrier can come out too deep, so it may not be localised at all. The level (+1/0) lies so near the valence-band top that the charge +1 may not be stable. An electron that might trap itself beside it wasn't sought. Only the nearest neighbours are listed, so longer bonds may be left out.", "The remaining notes are on the crystal's structure and ground state.", "The crystal lies 17 meV per atom above another structure of this formula, one built by analogy with a form of Tm₂S₃, in space group Ia-3.", "Another structure of this formula, a measured one (COD 4030479) in space group P2_1/m, lies 7 meV per atom below the crystal.", "At its size, the gap in r²SCAN is typically 20 to 40% too narrow, by our tests, and can be under half the real one."]}, "run_times": {"this_property": ["Our DFT code, r²SCAN single point (20 atoms, 24 k-points): 11 s on 4 vCPUs (Intel Xeon).", "Our DFT code, HSE06 single point (20 atoms, 32 k-points): 57 s on 32 vCPUs (Intel Xeon).", "Our DFT code, r²SCAN single point with band energies (20 atoms, 48 k-points, bands at 4 k-points): 18 s on 4 vCPUs (Intel Xeon).", "Our DFT code, r²SCAN DFPT Γ-point phonons, permittivity and Born charges with their ground state (20 atoms, 72 k-points, further k-points of its own for the field's response): 2.7 min on 16 vCPUs (AMD EPYC).", "pydefect, finite-size charge corrections, 19 runs: 2 to 6 s each on 4 vCPUs, summing to 63 s.", "Its runs, timed or not, include those on the perfect crystal, and any on an element, but not those behind its hull of competing phases."]}}